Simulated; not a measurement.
{"material": "amorphous SiO₂/largely crystalline HfO₂ with an oxide layer of 50% Ga and 50% In, at 10.9×10¹⁴ cations/cm²", "family": "thinner and thicker dipole layers between amorphous silica and largely crystalline hafnia", "design": {"dopant": "In", "codopant": "Ga", "share": 50, "cations": 12}, "added_cations_1e14_per_cm2": {"Ga": 5.44, "In": 5.44}, "method": "Learned potentials made this structure. NEP89 quenched the two films, and PET-MAD relaxed them, and then, with every mass set to 25 u, melted the middle of the stack at 5000 K, held it at 3200 K for 4.5 ps, cooled it to 1400 K in 9 ps and then to 100 K, and relaxed it. r²SCAN at 500 eV (PAW, Γ point, dipole correction) then relaxed it for up to 12 steps, towards 0.12 eV/Å. Atoms tagged 0 stayed where the potentials put them, and those tagged 2 moved as one body. The undoped stacks' and crystalline oxides' values were calculated beforehand in the DFT code, with the same PAW files. A threshold shift is the vacuum step of a blank, which is the same stack with a layer of HfO₂, less this stack's. The blank's layer has as many cations as this one. What HSE06 adds to the blank is taken from a blank with eight. No cell was tested for whether bonds still join the silica to the hafnia.", "check_against_measurements": "At this dose the method failed its check. With La, Al and Y, mean shifts from the blank were 0.37 V off, where predicting no shift gives 0.29, though the three came out in the measured order. From the stack with no layer, which wasn't the check's zero, they were 0.20 V off. The measured values were interpolated or scaled from other doses, and the other elements and quantities are unchecked at this one. No measured shift was compared for Ga. No measured shift was compared for In.", "limits": "There is no silicon channel, gate metal or fixed charge, and the layer was put at the interface by hand. The potentials have no explicit long-range electrostatics. PET-MAD's energies favour large dipoles more than r²SCAN's do, so it probably exaggerates differences between layers. The slab's free faces can set its gap. The melt's height is fixed by an assumed volume for each oxide, which the added thickness mostly repeats.", "note": "This is one small glass. Its step scatters from glass to glass by 0.6 to 1.2 V, depending on the layer, so only the mean of many is a prediction. A state's shares are as the DFT code divides it among the atoms, and another division would give other shares.", "zero_of_the_shifts": "The blank only adds HfO₂ to HfO₂, which should shift nothing, yet its vacuum step lies 0.41 ± 0.05 V from that of the stack with no layer, for an unknown cause. So the zero of these shifts is unsure by about that much, and those from the blank were mostly more negative than the measured ones. This layer's mean shift is negative from the blank and positive from the stack with no layer, so the calculation doesn't show which way it moves a threshold.", "threshold_shift_of_all_cells_V": {"mean": -0.045, "standard_error": 0.074, "cells": 126, "mean_from_the_stack_with_no_layer": 0.359}, "r2SCAN": {"vacuum_step_hafnia_less_silica_eV": -1.63, "slab_gap_eV": 3.104, "highest_filled_state_shares": {"O": 0.95, "Si": 0.0, "Hf": 0.02, "Ga": 0.01, "In": 0.02}, "lowest_empty_state_shares": {"O": 0.56, "Si": 0.03, "Hf": 0.02, "Ga": 0.12, "In": 0.27}, "threshold_shift_V": -0.316, "largest_force_left_eV_per_angstrom": 0.661, "dopants": {"Ga": {"effective_coordination_number": 3.79, "oxygen_bond_angstrom": 1.855, "share_of_its_oxygens_on_Si": 0.37, "share_of_its_oxygens_on_Hf": 0.37}, "In": {"effective_coordination_number": 4.58, "oxygen_bond_angstrom": 2.131, "share_of_its_oxygens_on_Si": 0.45, "share_of_its_oxygens_on_Hf": 0.25}}, "Si_O_Si_bridges": 41, "oxygens_on_one_Si": 14, "O_O_bonds": 0}, "structure_from_the_learned_potentials": {"cell_angstrom": [10.5, 10.5, 30.0], "elements": "O O O O O Si O Si O O O O Si O Si O Si O Si O O O O Si O Si Si Si O Si O O O Si O Si Si O Si Si O O Si O O Si O Si O O O O O O O Si Si O O O O Si O O O O O O Si O O Si O O O O Hf O Hf Hf Hf Hf O O O O O O O Hf O O O O O O Hf O Hf Hf O O O O O O Hf O O O O Hf O Hf O O O Hf O Hf O O O O Hf O O O O O Hf Hf Hf O O Hf Hf O O Hf O Hf Hf Hf Ga O In In In O O O O In O O Ga O O O O Ga O Ga O O O In Ga In O Ga O O", "tags": "111010001010100110011111111010010001111111010010001100111010000001000010112111222221212221211121221211112122112121212222221122122212111112112112111111111111111111111111111111", "positions_angstrom": [[3.998, 1.894, 10.211], [2.603, 7.886, 10.084], [3.576, 8.006, 12.795], [7.817, 4.798, 8.033], [10.345, 4.082, 12.251], [1.522, 1.25, 6.282], [5.402, 3.393, 7.776], [4.64, 0.647, 6.413], [6.214, 6.512, 17.207], [2.52, 8.545, 5.462], [4.126, 4.714, 9.796], [1.077, 5.396, 6.763], [4.397, 0.481, 9.503], [9.558, 6.74, 7.994], [8.636, 4.002, 6.876], [9.473, 0.932, 9.29], [2.508, 7.502, 11.664], [3.071, 0.876, 6.168], [10.462, 2.067, 8.635], [9.432, 8.64, 13.697], [1.171, 8.155, 12.321], [4.86, 8.081, 15.059], [6.208, 10.266, 13.271], [9.386, 5.227, 11.648], [9.895, 1.51, 11.803], [10.065, 8.302, 12.228], [6.43, 9.932, 11.716], [1.106, 8.886, 6.179], [2.253, 8.233, 15.187], [4.436, 5.568, 5.781], [0.708, 10.421, 5.719], [0.567, 2.894, 9.89], [4.964, 9.688, 5.779], [10.241, 6.297, 6.574], [1.336, 2.779, 5.676], [7.672, 6.275, 16.596], [4.014, 5.058, 11.373], [7.62, 0.349, 11.094], [3.486, 2.209, 11.735], [9.19, 0.42, 10.812], [9.398, 4.955, 10.07], [7.535, 6.768, 9.679], [2.011, 4.146, 6.309], [9.766, 9.422, 11.104], [1.316, 8.785, 7.806], [4.153, 4.334, 8.26], [1.889, 2.41, 12.024], [5.995, 3.208, 6.252], [0.04, 7.7, 5.796], [4.352, 5.691, 7.402], [9.661, 6.791, 11.824], [4.643, 8.514, 18.375], [7.597, 3.036, 6.146], [9.241, 5.176, 5.907], [2.976, 10.246, 9.281], [0.421, 2.728, 11.493], [3.464, 7.512, 14.386], [9.753, 3.099, 7.618], [6.925, 8.318, 11.984], [5.626, 4.54, 5.387], [3.855, 8.33, 7.701], [4.02, 8.399, 6.071], [4.667, 7.1, 5.335], [5.421, 1.825, 5.647], [1.115, 1.322, 7.827], [5.3, 10.068, 10.53], [2.792, 3.655, 7.662], [5.012, 0.698, 7.997], [2.661, 8.774, 8.723], [3.067, 4.83, 5.267], [4.093, 3.653, 12.164], [8.626, 5.834, 8.962], [2.287, 0.321, 21.046], [3.383, 5.91, 14.438], [2.235, 2.104, 24.732], [3.971, 5.917, 19.155], [4.105, 9.544, 20.446], [7.789, 0.241, 18.835], [7.485, 8.501, 24.305], [2.233, 5.915, 23.21], [0.484, 8.502, 24.308], [0.485, 3.251, 24.307], [7.485, 7.028, 22.917], [9.137, 0.464, 21.068], [0.484, 9.753, 22.723], [0.476, 0.43, 19.206], [0.485, 1.78, 22.917], [5.736, 7.356, 24.731], [0.485, 4.503, 22.724], [5.783, 6.923, 19.202], [9.232, 9.795, 24.678], [0.434, 8.022, 18.988], [2.074, 5.681, 20.891], [7.534, 5.723, 19.272], [9.234, 2.104, 24.731], [0.457, 2.958, 18.981], [3.985, 8.501, 24.308], [7.484, 1.779, 22.917], [5.713, 1.86, 19.389], [5.734, 5.915, 23.209], [6.886, 9.278, 16.239], [2.227, 3.157, 20.857], [5.705, 5.671, 21.042], [1.16, 0.453, 14.696], [2.234, 7.355, 24.733], [9.287, 8.436, 20.882], [5.734, 0.666, 23.207], [9.234, 7.354, 24.732], [5.88, 0.45, 20.96], [2.483, 8.363, 20.276], [3.982, 4.501, 22.726], [0.632, 9.441, 20.533], [7.484, 9.752, 22.721], [2.003, 6.637, 19.039], [3.982, 9.751, 22.724], [5.666, 3.2, 20.876], [2.232, 9.796, 24.681], [2.234, 0.666, 23.208], [0.485, 7.029, 22.918], [9.234, 0.666, 23.206], [5.734, 2.105, 24.732], [5.734, 4.547, 24.683], [9.246, 3.127, 20.906], [9.816, 9.968, 16.62], [7.484, 3.251, 24.308], [3.985, 1.779, 22.918], [9.251, 5.681, 21.134], [3.984, 7.028, 22.921], [7.482, 4.502, 22.724], [2.231, 4.546, 24.684], [7.473, 4.301, 20.669], [9.235, 5.916, 23.208], [7.536, 9.594, 20.602], [3.981, 3.025, 18.985], [5.908, 2.166, 17.298], [2.229, 1.692, 19.414], [3.969, 4.393, 20.567], [9.234, 4.544, 24.681], [5.753, 8.383, 20.728], [9.245, 1.706, 19.39], [5.735, 9.797, 24.68], [0.438, 4.222, 20.681], [9.178, 6.992, 19.469], [3.984, 3.251, 24.308], [8.27, 9.321, 17.442], [7.507, 2.874, 19.177], [3.172, 0.772, 14.442], [10.409, 4.397, 17.308], [0.405, 9.037, 15.132], [8.296, 4.747, 16.803], [0.679, 3.515, 15.645], [7.587, 8.283, 18.976], [9.126, 2.238, 17.208], [2.565, 4.484, 15.591], [8.878, 7.245, 17.126], [2.615, 5.869, 11.621], [6.75, 6.655, 11.25], [3.919, 0.971, 12.627], [2.246, 1.637, 17.383], [4.227, 0.126, 16.107], [0.13, 5.515, 19.079], [7.401, 4.788, 14.04], [1.859, 5.568, 17.272], [4.089, 1.841, 16.874], [7.492, 6.428, 14.897], [7.844, 5.158, 12.29], [5.253, 5.949, 11.854], [6.877, 8.574, 14.239], [7.478, 2.961, 16.608], [0.398, 1.465, 16.324], [7.205, 3.242, 14.8], [5.042, 9.069, 16.671], [4.047, 0.554, 19.109], [3.654, 2.744, 15.321]]}, "structure_after_r2SCAN": {"cell_angstrom": [10.5, 10.5, 30.0], "elements": "O O O O O Si O Si O O O O Si O Si O Si O Si O O O O Si O Si Si Si O Si O O O Si O Si Si O Si Si O O Si O O Si O Si O O O O O O O Si Si O O O O Si O O O O O O Si O O Si O O O O Hf O Hf Hf Hf Hf O O O O O O O Hf O O O O O O Hf O Hf Hf O O O O O O Hf O O O O Hf O Hf O O O Hf O Hf O O O O Hf O O O O O Hf Hf Hf O O Hf Hf O O Hf O Hf Hf Hf Ga O In In In O O O O In O O Ga O O O O Ga O Ga O O O In Ga In O Ga O O", "tags": "111010001010100110011111111010010001111111010010001100111010000001000010112111222221212221211121221211112122112121212222221122122212111112112112111111111111111111111111111111", "positions_angstrom": [[3.992, 1.98, 10.062], [2.661, 7.885, 10.089], [3.852, 8.112, 12.738], [7.817, 4.798, 8.033], [10.398, 4.094, 12.232], [1.522, 1.25, 6.282], [5.402, 3.393, 7.776], [4.64, 0.647, 6.413], [6.959, 6.893, 17.07], [2.52, 8.545, 5.462], [4.021, 4.744, 9.783], [1.077, 5.396, 6.763], [4.391, 0.507, 9.482], [9.558, 6.74, 7.994], [8.636, 4.002, 6.876], [9.483, 0.931, 9.275], [2.697, 7.603, 11.695], [3.071, 0.876, 6.168], [10.462, 2.067, 8.635], [9.701, 8.833, 13.661], [1.409, 8.351, 12.379], [5.347, 8.231, 14.932], [6.254, 10.351, 13.246], [9.544, 5.319, 11.623], [9.963, 1.492, 11.796], [10.3, 8.389, 12.203], [6.452, 9.99, 11.679], [1.106, 8.886, 6.179], [2.657, 8.07, 15.168], [4.436, 5.568, 5.781], [0.708, 10.421, 5.719], [0.554, 2.913, 9.876], [4.964, 9.688, 5.779], [10.241, 6.297, 6.574], [1.336, 2.779, 5.676], [8.423, 6.564, 16.484], [4.056, 5.103, 11.359], [7.699, 0.339, 11.093], [3.517, 2.27, 11.603], [9.262, 0.408, 10.794], [9.466, 5.019, 10.061], [7.59, 6.809, 9.686], [2.011, 4.146, 6.309], [9.893, 9.421, 11.035], [1.316, 8.785, 7.806], [4.153, 4.334, 8.26], [1.94, 2.425, 11.956], [5.995, 3.208, 6.252], [0.04, 7.7, 5.796], [4.352, 5.691, 7.402], [9.99, 6.84, 11.854], [5.26, 8.765, 18.272], [7.597, 3.036, 6.146], [9.241, 5.176, 5.907], [2.976, 10.246, 9.3], [0.46, 2.734, 11.477], [3.955, 7.56, 14.324], [9.753, 3.099, 7.618], [7.022, 8.402, 11.975], [5.626, 4.54, 5.387], [3.855, 8.33, 7.701], [4.02, 8.399, 6.071], [4.667, 7.1, 5.335], [5.421, 1.825, 5.647], [1.115, 1.322, 7.827], [5.358, 10.108, 10.471], [2.792, 3.655, 7.662], [5.012, 0.698, 7.997], [2.661, 8.774, 8.723], [3.067, 4.83, 5.267], [4.122, 3.684, 12.123], [8.626, 5.834, 8.962], [3.068, 0.729, 20.834], [4.126, 5.963, 14.323], [3.017, 2.542, 24.519], [4.778, 6.242, 18.978], [4.862, 9.925, 20.26], [8.488, 0.674, 18.649], [8.266, 8.939, 24.092], [3.015, 6.353, 22.997], [1.266, 8.94, 24.095], [1.267, 3.689, 24.094], [8.267, 7.466, 22.704], [9.854, 0.905, 20.866], [1.266, 10.191, 22.51], [1.232, 0.798, 19.004], [1.267, 2.218, 22.705], [6.517, 7.794, 24.518], [1.267, 4.941, 22.512], [6.557, 7.291, 19.076], [10.014, 10.233, 24.466], [1.291, 8.389, 18.748], [2.834, 6.089, 20.645], [8.327, 6.137, 19.068], [10.015, 2.542, 24.518], [1.236, 3.336, 18.823], [4.767, 8.939, 24.096], [8.265, 2.217, 22.704], [6.469, 2.232, 19.232], [6.516, 6.353, 22.996], [7.475, 9.537, 16.071], [2.98, 3.57, 20.698], [6.502, 6.089, 20.85], [1.977, 0.475, 14.651], [3.016, 7.793, 24.521], [10.085, 8.866, 20.597], [6.515, 1.104, 22.994], [10.016, 7.792, 24.52], [6.64, 0.853, 20.779], [3.257, 8.738, 20.156], [4.764, 4.939, 22.513], [1.451, 9.804, 20.315], [8.266, 10.19, 22.508], [2.831, 6.974, 18.771], [4.764, 10.189, 22.511], [6.487, 3.618, 20.693], [3.014, 10.234, 24.469], [3.015, 1.104, 22.995], [1.266, 7.467, 22.705], [10.016, 1.104, 22.993], [6.516, 2.543, 24.519], [6.515, 4.985, 24.471], [9.988, 3.552, 20.672], [10.414, 10.286, 16.398], [8.266, 3.689, 24.095], [4.766, 2.217, 22.706], [10.058, 6.124, 20.904], [4.766, 7.466, 22.708], [8.264, 4.94, 22.511], [3.013, 4.984, 24.471], [8.256, 4.715, 20.452], [10.016, 6.353, 22.996], [8.317, 9.994, 20.409], [4.744, 3.378, 18.883], [6.607, 2.35, 17.156], [2.995, 2.114, 19.246], [4.742, 4.762, 20.392], [10.016, 4.982, 24.468], [6.544, 8.798, 20.54], [10.022, 2.105, 19.199], [6.516, 10.235, 24.468], [1.201, 4.659, 20.472], [9.992, 7.404, 19.172], [4.766, 3.688, 24.096], [8.859, 9.818, 17.249], [8.249, 3.315, 18.868], [4.054, 0.746, 14.28], [11.196, 4.681, 17.087], [0.954, 9.186, 14.976], [9.032, 5.027, 16.653], [1.417, 3.715, 15.433], [8.346, 8.701, 18.739], [9.93, 2.524, 17.054], [3.367, 4.491, 15.461], [9.676, 7.495, 16.937], [2.712, 5.968, 11.737], [6.851, 6.718, 11.275], [4.035, 0.965, 12.32], [2.995, 2.046, 17.22], [4.813, 0.198, 16.077], [0.901, 5.894, 18.816], [7.833, 4.994, 14.093], [2.721, 5.686, 17.138], [4.83, 1.939, 16.716], [8.125, 6.667, 14.804], [8.012, 5.352, 12.288], [5.34, 5.969, 11.701], [7.428, 8.772, 14.126], [8.215, 3.235, 16.644], [1.173, 1.674, 16.123], [7.826, 3.429, 14.832], [5.676, 9.157, 16.543], [4.819, 0.908, 18.882], [4.461, 2.772, 15.094]]}, "run_times": ["melt and quench of 2 cells with the learned potential PET-MAD, 64 runs (174 atoms): 2,272 to 5,808 s each on 4 vCPUs (AMD EPYC, Intel Xeon).", "r²SCAN relaxation, 127 runs (174 atoms): 98 to 1,355 s each on 16 vCPUs (AMD EPYC, Intel Xeon).", "HSE06 single point, 4 runs (174 atoms): 565 to 763 s each on 16 vCPUs (AMD EPYC)."]}